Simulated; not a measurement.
{"formula": "CsCuPaTe3", "space_group": "Cmcm", "property": "effective masses", "method": {"name": "r²SCAN+rVV10 without spin–orbit coupling or phonons, as the bare bands' conductivity masses, averaged over each edge's carriers at 300 K", "program": "The DFT code and BoltzTraP2 26.3.1"}, "notes": ["A carrier's mass is the harmonic mean over directions.", "The distance to the next band is the least at one k-point, among the states within 0.1 eV of the edge.", "The masses are averaged over magnetic domains.", "Spin–orbit coupling splits a degenerate valence top, and can make the holes' density-of-states mass lighter.", "The moments are held in their order, which a real crystal may have lost at 300 K. Another order, even of nearly the same energy, can halve or double a heavy mass.", "Values are capped at 50 mₑ. A heavier mass is only rough, and the interpolation's noise can make it far too light.", "In reality an actinide's 5f bands are much changed by spin–orbit coupling and by correlation, which are left out, so the figures for any edge that is made of them are only a rough guide.", "The remaining notes are on the crystal's structure and ground state.", "Few compounds of Pa have been made, so a missing competing phase is likelier than usual.", "A partly filled 5f shell has several states in r²SCAN, and a calculation can end in one that is up to 0.1 eV per atom above the lowest, with another gap and another ranking of the magnetic orders.", "With moments on an open 5f shell, the gap in r²SCAN+rVV10 was typically one to two thirds of HSE06's in our tests, both without spin–orbit coupling, which may narrow them.", "With spin–orbit coupling a gap in r²SCAN+rVV10 is usually too narrow, so it needn't be nearer the real one than the gap without.", "r²SCAN+rVV10 can choose the wrong magnetic order, or give one to a crystal that really has none."], "caution": "Some of these results are doubtful; see the notes after them.", "values": {"electron_mass_mₑ": 7.4, "electron_masses_by_direction_mₑ": {"along a": 3.8, "along c": 11, "along b": 18}, "electron_density_of_states_mass_mₑ": 11, "effective_density_of_conduction_states_at_300_K_per_cm3": 9.2e+20, "distance_to_the_next_conduction_band_of_its_spin_eV": 0.0, "hole_mass_mₑ": "over 50", "hole_masses_by_direction_mₑ": {"along a": 45, "along c": "over 50", "along b": "over 50"}, "hole_density_of_states_mass_mₑ": 23, "effective_density_of_valence_states_at_300_K_per_cm3": 2.7e+21, "distance_to_the_next_valence_band_of_its_spin_eV": 0.0}, "structure": {"cell": {"a": 4.392, "b": 16.687, "c": 11.513}, "sites": [["Cs", "4c", 0, 0.2577, 0.25], ["Cu", "4c", 0, 0.5333, 0.25], ["Pa", "4a", 0, 0, 0], ["Te", "4c", 0, 0.9412, 0.25], ["Te", "8f", 0, 0.377, 0.5623]], "relaxed_in": "r²SCAN+rVV10", "starting_structure": "a calculated one from the Open Quantum Materials Database"}, "ground_state": {"method": "r²SCAN+rVV10", "program": "dft", "energy_above_hull_meV_per_atom": 0, "magnetic_order": "antiferromagnetic"}, "notes_on_the_results": {"notes": ["Holes: 45.1 mₑ along a, 200 along c and 920 along b, with a harmonic mean of 110. Their density-of-states mass, with all bands and valleys, is 22.6 mₑ. Two bands of one spin meet at the edge, to within 5 meV.", "HSE06 puts a band edge in another valley, so the masses may differ from these.", "The gap of these bands, 0.76 eV, is well under HSE06's, 1.67, so their edges may be other states than the real ones, or have other shapes.", "The magnetic cell is twice as large as the crystal's primitive cell. That folds the bands, so the next band can be the same one, brought from another wavevector.", "The remaining notes are on the crystal's structure and ground state.", "The ground state's moments on protactinium are the spins alone, without the orbital moments that spin–orbit coupling brings. The real moments on protactinium, and their order, may be quite different, or they may vanish.", "The ground state's band edges weren't searched for again with spin–orbit coupling, so its gap with that may be too wide."], "on_the_method": {"known_error": "We have no test on magnets or on bands as narrow as its electrons' and holes', whose masses depend strongly on the functional, and whose real carriers often hop as small polarons."}}, "run_times": {"this_property": ["r²SCAN+rVV10 single point with band energies, 7 runs (24 atoms, 60 k-points, spin-polarised): from 84 s (bands at 2 k-points) to 7.5 min (bands at 320 k-points) on 16 vCPUs, summing to 29 min.", "BoltzTraP2, band interpolation and Boltzmann transport (24 atoms, 22 bands, 437 irreducible k-points): 11 s on 4 vCPUs (Intel Xeon).", "Together these used 7.9 vCPU-hours."]}}